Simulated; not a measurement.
{"formula": "InGaSnF6", "space_group": "P3m1", "property": "relaxed structure and formation energy", "method": {"name": "r²SCAN+rVV10", "program": "dft", "known_error": "On layered crystals in our tests, it missed measured formation enthalpies by 0.08 eV per atom and volumes by 1.9% on average; but in 131 F-rich crystals, r²SCAN+rVV10, mostly without a U, made every volume smaller than the measured one, by 6% on average. Its competing phases and elements may have used any of our builds. Put on one zero, their energies agreed within 0.13 meV per atom in nine of ten, but about one magnetic run in fifty ended in another state."}, "notes": ["The values with spin–orbit coupling rest on a further run, with no atom moved. All the others leave it out.", "The hull is built from a list of measured and predicted phases of these elements, in the same method. Most of those were relaxed by a learned potential and then loosely by DFT, which in a few left the potential's cell as it was.", "A label such as F1 counts that element's sites, in the structure's order.", "Our list of phases has no other structure of this formula, so none was compared.", "The gap of a halide in r²SCAN+rVV10 is typically 25 to 35% too narrow, by our tests."], "structure": {"cell": {"a": 5.692, "c": 4.987}, "sites": [["In", "1a", 0, 0, 0], ["Ga", "1b", "1/3", "2/3", 0.4426], ["Sn", "1c", "2/3", "1/3", 0.5212], ["F", "3d", 0.174, 0.826, 0.6454], ["F", "3d", 0.4981, 0.5019, 0.2327]], "relaxed_in": "r²SCAN+rVV10", "before_relaxation": {"source": "a calculated one from the Alexandria database", "space_group": "P3", "cell": {"a": 5.83, "c": 5.371}, "sites": [["In", "1a", 0, 0, 0], ["Ga", "1b", "1/3", "2/3", 0.4657], ["Sn", "1c", "2/3", "1/3", 0.5341], ["F", "3d", 0.0121, 0.464, 0.2653], ["F", "3d", 0.1158, 0.7581, 0.6599]]}}, "values": {"formation_energy_eV_per_atom": -2.494, "energy_above_hull_meV_per_atom": 80, "cohesive_energy_eV_per_atom": 4.1, "band_gap_eV": 3.24, "gap_is_direct": false, "least_direct_gap_eV": 3.35, "density_g_per_cm3": 4.95, "volume_Å3_per_atom": 15.55, "magnetic_order": "none", "formation_energy_with_spin_orbit_eV_per_atom": -2.488, "band_gap_with_spin_orbit_eV": 3.16, "least_direct_gap_with_spin_orbit_eV": 3.27, "dimensions_of_bonding": 2, "is_polar": true, "nearest_neighbours_Å": {"Ga–F": 1.87, "Sn–F": 2.2, "In–F": 2.46}, "neighbours": {"In": "3 F at 2.46 Å [distorted InF₃ trigonal pyramid]", "Ga": "6 F (3 at 1.87 and 3 at 1.93 Å) [GaF₆ octahedron, angles 87 to 93°]", "Sn": "3 F at 2.20 Å [SnF₃ trigonal pyramid]", "F1": "1 Ga at 1.87 Å and 1 In at 2.46 Å (Ga–F–In 167°)", "F2": "1 Ga at 1.93 Å and 1 Sn at 2.20 Å (Ga–F–Sn 106°)"}, "shortest_distances_of_other_pairs_Å": {"Ga–Sn": 3.31, "In–Ga": 3.96}, "lowest_mixture_of_other_formulas": [{"formula": "InGaF6", "space_group": "R-3", "share_of_atoms": 0.889, "formation_energy_eV_per_atom": -2.895, "structure_is_from": "Alexandria"}, {"formula": "Sn", "share_of_atoms": 0.111}], "energy_above_that_mixture_meV_per_atom": 80}, "notes_on_the_results": {"notes": ["DFT reaches this structure both by itself and after a learned potential has taken the relaxation's first steps. No distortion of lower symmetry was looked for, except any that an order of spins or orbitals brings, so the crystal may be unstable against one.", "The crystal's relaxation began in space group P3 with 9 atoms in the primitive cell, and ended within 0.03 Å of the higher symmetry of space group P3m1.", "Through its 3 F, In shares corners with 3 Ga. Through its 6 F, Ga shares corners with 3 In and 3 Sn. Through its 3 F, Sn shares corners with 3 Ga.", "The strongest bonds, judged by their lengths, form layers, and the shortest contact between those is In–F at 3.07 Å.", "The formation energy is relative to fcc In, α-Ga, grey Sn and F₂ molecules.", "No moments survive from a start with parallel spins.", "The band gap is indirect, from H to K. The least direct gap lies at K."]}, "run_times": {"relaxation_and_ground_state": ["The learned potential PET-MAD, first guess at the structure, which DFT may not use (9 atoms): 18 s on 4 vCPUs (Intel Xeon).", "r²SCAN+rVV10 single point, 3 runs (9 atoms): from 12 s (4×4×4 k-mesh) to 13 s (80 k-points, spin-polarised) on 4 vCPUs (AMD EPYC), summing to 38 s.", "r²SCAN+rVV10 relaxation, 4 runs (9 atoms): from 8 s (80 k-points, 2 steps) to 18 s (80 k-points, 9 steps) on 4 vCPUs (AMD EPYC), summing to 52 s.", "r²SCAN+rVV10 relaxation (9 atoms, 324 k-points, 2 steps): 10 s on 16 vCPUs (AMD EPYC).", "r²SCAN+rVV10 single point with band energies, 2 runs (9 atoms, 80 k-points): 8 s (bands at 21 k-points) and 17 s (bands at 106 k-points) on 4 vCPUs (AMD EPYC).", "r²SCAN+rVV10+SOC single point with band energies (9 atoms, 4×4×4 k-mesh, bands at 12 k-points): 10 s on 16 vCPUs (AMD EPYC).", "Together these used 14 vCPU-minutes."]}}